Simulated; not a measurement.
{"guest": "N", "face": "Rh(211)", "about": "N on the face and between the atoms under it. That bears on whether it gathers at the face of a growing film of Rh, or is buried in it. The face was cut from the crystal with a = 3.81 Å. It has (111) terraces three atoms wide, between (100) steps. In r²SCAN+rVV10 a thinner clean slab has a lower magnetic state, which isn't used.", "coverage": "1 N atom in the cell, or 1.4 on each nm²", "method": "Plane-wave PAW DFT in VASP 6.6.1, with its usual datasets at 450 eV. rev-vdW-DF2 made the structures, from the proposals of the learned potential PET-MAD. RPBE, BEEF-vdW and r²SCAN+rVV10 are single points on those, with all lengths scaled to each one's own lattice. The face is an ideal one, in a small cell with no other defect, and energies are electronic unless they say otherwise. The slab is Rh56, 10.0 Å thick with its lowest 16 atoms held, in a cell of 0.71 nm² by 23.6 Å. Its k-mesh is 3×3 for structures and 4×4 shifted for energies, which are extrapolated from a Gaussian smearing of 0.2 eV, and have a dipole correction. The slab's runs have no spin, and each state was tested for a magnet from one start in rev-vdW-DF2. Against rev-vdW-DF2's, lengths are +1.2% in RPBE, +1.2% in BEEF-vdW, -0.3% in r²SCAN+rVV10. A depth is measured from the surface that a ball of radius 4 Å traces as it rolls over the film's nuclei. An atom is on the face where that is negative, shallow down to 2.15 Å, and deep from there to 4.3 Å.", "search": "PET-MAD relaxed 224 starts of the atom, on the face and under it, and found 29 minima that leave the other atoms on their sites. DFT relaxed the lowest few of each zone, and also started in up to three shallow holes where PET-MAD has no minimum. A zone's state is the lowest that ended there. Any structure in which whole planes of the film had slid was set aside, even if lower, since these values are for the unfaulted film. PET-MAD then tried 63 bands between near minima, and 48 pushes of the atom. A top is the highest saddle that DFT converged on the lowest route that was found between two states, and was followed down on both sides. A route may begin at any site on the face whose depth is less than −0.8 Å, since moves along the face are taken to be easier. A lower state or route may exist, and a hop this near the face needn't have the bulk's barrier. Last, as a test, each buried state with a film atom over 0.6 Å off its clean site was shaken at random, by about 0.08 Å an atom, and relaxed again. One such shake can miss an unstable state.", "known_errors": ["Our check against measurements, mostly quoted ones, had only lone atoms in pure metals, with no halogen and only two on a lattice site. It added the interstitials' zero-point energies. For the deepest H's energy against the enthalpy of solution in the bulk, in 14 cases (H), rev-vdW-DF2 was off by a mean 0.11 eV (24% of their mean size), and by 21% in the changes between them, which met our mark. The first figure is 42% in RPBE, 52% in BEEF-vdW and 23% in r²SCAN+rVV10. For the face's state against the deepest, beside the enthalpy of segregation, in 15 cases (C, S, Si and H), rev-vdW-DF2 was off by a mean 0.29 eV (23% of their mean size), and by 56% in the changes between them, which missed our mark. The first figure is 25% in RPBE, 25% in BEEF-vdW and 30% in r²SCAN+rVV10. Those on a lattice site were off by 0.70 eV (50%) and 0.75 eV (79%), against measurements that we had marked beforehand as weak.", "For the barriers against measured ones, most of which are of diffusion in the bulk and were set beside the inner hop's, in 15 cases (C, H, N and O), rev-vdW-DF2 was off by a mean 0.24 eV (18% of their mean size), and by 34% in the changes between them, which missed our mark. The first figure is 17% in RPBE, 19% in BEEF-vdW and 19% in r²SCAN+rVV10.", "In random samples, the differences between a case's states and tops moved by a mean 0.01 eV (1% of their mean size) and at most 0.10 eV, in 174 cases, with two more k-points each way in rev-vdW-DF2. Lone atoms' formation energies then moved by a mean 0.01 eV (1% of their mean size) and at most 0.14 eV, in 171 cases. The Bader charges' grid wasn't tested.", "Our DFT code, a second code with its own datasets, differed on the energies between states and tops by a mean 0.02 eV (1% of their mean size) and at most 0.14 eV, in 122 cases, and in r²SCAN+rVV10 by a mean 0.02 eV (1% of their mean size) and at most 0.15 eV, in 122 cases. It didn't repeat the formation energies.", "On lattice sites, a larger slab moved those differences in rev-vdW-DF2 by a mean 0.11 eV (13% of their mean size) and at most 0.53 eV, in 18 cases, and the formation energies by a mean 0.09 eV (5% of their mean size) and at most 0.59 eV, in 20 cases.", "Between the atoms, a larger slab moved those differences in rev-vdW-DF2 by a mean 0.08 eV (4% of their mean size) and at most 0.37 eV, in 9 cases, and the formation energies by a mean 0.05 eV (4% of their mean size) and at most 0.20 eV, in 9 cases.", "With three times the starts, on the same potential, 1 of 119 states and 1 of 15 tops were new or over 0.05 eV lower."], "states": {"on the face": {"formation_energy_eV": {"from": "NH3 less 3/2 H2, in the gas", "rev-vdW-DF2": 0.07, "RPBE": 0.43, "BEEF-vdW": 0.31, "r²SCAN+rVV10": 0.13, "range": "0.36 eV, 153% of their mean size", "signs": "agree"}, "in_rev-vdW-DF2": {"depth_Å": -1.29, "height_over_the_clean_face's_outermost_atoms_Å": 0.74, "nearest_neighbours_Å": {"Rh": [1.88, 1.88, 1.91]}, "bader_charge_e": -0.68, "largest_move_of_a_film_atom_Å": 0.15, "strain_energy_of_the_film_without_its_guests_on_the_structures_mesh_eV": 0.26, "wavenumbers_cm-1": "462 513 515", "it_and_its_neighbours_Å": "N 0.00 0.00 0.74; Rh 1.69 0.47 0.07; Rh -0.12 -1.75 0.07; Rh -1.01 0.82 -0.66"}}, "shallow": {"formation_energy_eV": {"from": "NH3 less 3/2 H2, in the gas", "rev-vdW-DF2": 1.43, "RPBE": 1.78, "BEEF-vdW": 1.55, "r²SCAN+rVV10": 1.49, "range": "0.35 eV, 22% of their mean size", "signs": "agree"}, "energy_over_that_on_the_face_eV": {"rev-vdW-DF2": 1.36, "RPBE": 1.35, "BEEF-vdW": 1.24, "r²SCAN+rVV10": 1.36, "range": "0.12 eV, 9% of their mean size", "signs": "agree"}, "in_rev-vdW-DF2": {"depth_Å": 0.38, "height_over_the_clean_face's_outermost_atoms_Å": -0.86, "nearest_neighbours_Å": {"Rh": [1.82, 1.91, 1.96, 1.96]}, "bader_charge_e": -0.71, "largest_move_of_a_film_atom_Å": 0.83, "strain_energy_of_the_film_without_its_guests_on_the_structures_mesh_eV": 1.32, "wavenumbers_cm-1": "433 477 767", "it_and_its_neighbours_Å": "N 0.00 0.00 -0.86; Rh -0.75 0.61 0.69; Rh 1.42 -1.16 -1.37; Rh 0.51 1.35 -2.18; Rh -1.22 -0.77 -2.18"}}, "deep": {"formation_energy_eV": {"from": "NH3 less 3/2 H2, in the gas", "rev-vdW-DF2": 2.43, "RPBE": 2.85, "BEEF-vdW": 2.6, "r²SCAN+rVV10": 2.63, "range": "0.42 eV, 16% of their mean size", "signs": "agree"}, "energy_over_that_on_the_face_eV": {"rev-vdW-DF2": 2.36, "RPBE": 2.42, "BEEF-vdW": 2.29, "r²SCAN+rVV10": 2.5, "range": "0.21 eV, 9% of their mean size", "signs": "agree"}, "in_rev-vdW-DF2": {"depth_Å": 3.14, "height_over_the_clean_face's_outermost_atoms_Å": -3.72, "nearest_neighbours_Å": {"Rh": [2.0, 2.0, 2.0, 2.01, 2.01, 2.01]}, "bader_charge_e": -0.83, "largest_move_of_a_film_atom_Å": 0.15, "strain_energy_of_the_film_without_its_guests_on_the_structures_mesh_eV": 0.62, "wavenumbers_cm-1": "477 481 488", "it_and_its_neighbours_Å": "N 0.00 0.00 -3.72; Rh 0.00 1.82 -2.90; Rh -1.79 -0.36 -2.90; Rh 0.91 -0.75 -2.10; Rh -0.89 0.72 -5.37; Rh 0.00 -1.83 -4.56; Rh 1.79 0.36 -4.56"}}}, "barriers": {"rates": "By transition-state theory for one atom, at kT/h over the highest in free energy of the top and the two states, with no tunnelling or count of equivalent paths. Only that atom vibrates, harmonically and as in rev-vdW-DF2, with modes under 50 cm⁻¹ raised to that. At a top it has the two modes across its own motion.", "°C": [200, 300, 400], "from the face to the shallow state": {"route": "PET-MAD's route has 2 saddles, of which DFT tried the highest 1.", "inward": {"barrier_eV": {"rev-vdW-DF2": 1.56, "RPBE": 1.56, "BEEF-vdW": 1.45, "r²SCAN+rVV10": 1.58, "range": "0.13 eV, 8% of their mean size"}, "rev-vdW-DF2_zero_point_change_to_the_top_eV": -0.01, "rev-vdW-DF2_prefactor_at_300_°C_per_s": "7.2e+12", "log10_rate_constant_per_s": {"rev-vdW-DF2": [-3.6, -0.7, 1.3], "RPBE": [-3.6, -0.7, 1.3], "BEEF-vdW": [-2.5, 0.2, 2.1], "r²SCAN+rVV10": [-3.9, -0.9, 1.1], "range": [1.4, 1.1, 1.0]}}, "outward": {"barrier_eV": {"rev-vdW-DF2": 0.2, "RPBE": 0.2, "BEEF-vdW": 0.21, "r²SCAN+rVV10": 0.23, "range": "0.03 eV, 14% of their mean size"}, "rev-vdW-DF2_zero_point_change_to_the_top_eV": -0.03, "rev-vdW-DF2_prefactor_at_300_°C_per_s": "7.9e+12", "log10_rate_constant_per_s": {"rev-vdW-DF2": [11.0, 11.4, 11.6], "RPBE": [11.0, 11.3, 11.6], "BEEF-vdW": [10.9, 11.3, 11.5], "r²SCAN+rVV10": [10.7, 11.1, 11.4], "range": [0.3, 0.3, 0.2]}}, "top_in_rev-vdW-DF2": {"depth_Å": 0.1, "height_over_the_clean_face's_outermost_atoms_Å": -0.64, "nearest_neighbours_Å": {"Rh": [1.81, 1.89, 1.95]}, "bader_charge_e": -0.72, "largest_move_of_a_film_atom_Å": 0.89, "strain_energy_of_the_film_without_its_guests_on_the_structures_mesh_eV": 1.33, "wavenumbers_cm-1": "473 776", "it_and_its_neighbours_Å": "N 0.00 0.00 -0.64; Rh -0.57 1.06 0.71; Rh 1.54 -0.83 -1.37; Rh -1.09 -0.44 -2.20"}, "minima_on_its_two_sides_in_rev-vdW-DF2": {"outer": {"is": "on the face", "depth_Å": -0.4, "eV_against_the_top_on_the_structures_mesh": -0.93}, "inner": {"is": "shallow", "depth_Å": 0.38, "eV_against_the_top_on_the_structures_mesh": -0.2}}}, "from the shallow state to the deep state": {"route": "PET-MAD's route has 5 saddles, of which DFT tried the highest 2. DFT tried the tops of 2 routes.", "inward": {"no_single_barrier_or_rate": "In rev-vdW-DF2 on the structures' mesh, the route passes a minimum 0.73 eV under this state, at a depth of -0.4 Å, from which it has to climb 2.89 eV. That minimum would hold the atom, and the top's height wouldn't give the time that this way takes.", "top_over_this_state_eV": {"rev-vdW-DF2": 2.21, "RPBE": 2.14, "BEEF-vdW": 2.11, "r²SCAN+rVV10": 2.34, "range": "0.23 eV, 10% of their mean size"}}, "outward": {"barrier_eV": {"rev-vdW-DF2": 1.21, "RPBE": 1.07, "BEEF-vdW": 1.06, "r²SCAN+rVV10": 1.2, "range": "0.15 eV, 13% of their mean size"}, "rev-vdW-DF2_zero_point_change_to_the_top_eV": 0.0, "rev-vdW-DF2_prefactor_at_300_°C_per_s": "6.1e+12", "log10_rate_constant_per_s": {"rev-vdW-DF2": [0.0, 2.2, 3.8], "RPBE": [1.4, 3.4, 4.8], "BEEF-vdW": [1.5, 3.5, 4.9], "r²SCAN+rVV10": [0.1, 2.3, 3.9], "range": [1.5, 1.3, 1.1]}}, "top_in_rev-vdW-DF2": {"depth_Å": 2.75, "height_over_the_clean_face's_outermost_atoms_Å": -3.26, "nearest_neighbours_Å": {"Rh": [1.83, 1.85, 1.87]}, "bader_charge_e": -0.76, "largest_move_of_a_film_atom_Å": 0.46, "strain_energy_of_the_film_without_its_guests_on_the_structures_mesh_eV": 1.32, "wavenumbers_cm-1": "625 750", "it_and_its_neighbours_Å": "N 0.00 0.00 -3.26; Rh 0.16 -1.16 -1.85; Rh 1.14 0.13 -4.70; Rh -0.82 1.65 -2.93"}, "minima_on_its_two_sides_in_rev-vdW-DF2": {"outer": {"is": "deep", "depth_Å": 2.49, "eV_against_the_top_on_the_structures_mesh": -1.05}, "inner": {"is": "deep", "depth_Å": 3.14, "eV_against_the_top_on_the_structures_mesh": -1.22}}}}, "run_times": ["rev-vdW-DF2 single points on a crystal at several volumes in VASP (1 atoms): 361 s on 16 vCPUs (AMD EPYC).", "RPBE single points on a crystal at several volumes in VASP (1 atoms): 28 s on 16 vCPUs (Intel Xeon).", "BEEF-vdW single points on a crystal at several volumes in VASP (1 atoms): 242 s on 16 vCPUs (Intel Xeon).", "r²SCAN+rVV10 single points on a crystal at several volumes in VASP (1 atoms): 82 s on 16 vCPUs (AMD EPYC).", "a search with the learned potential PET-MAD, 6 runs (56 to 57 atoms): 13 to 1,155 s each on 16 vCPUs (AMD EPYC, Intel Xeon).", "rev-vdW-DF2 relaxation of a slab in VASP, with the learned potential PET-MAD choosing the steps, 17 runs (56 to 57 atoms): 1,196 to 4,325 s each on 16 vCPUs (AMD EPYC, Intel Xeon).", "rev-vdW-DF2 single point on a slab in VASP, with Bader's charges by critic2, 6 runs (56 to 57 atoms): 820 to 1,553 s each on 16 vCPUs (AMD EPYC, Intel Xeon).", "RPBE, BEEF-vdW and r²SCAN+rVV10 single points on a slab in VASP, 6 runs (56 to 57 atoms): 3,254 to 5,757 s each on 16 vCPUs (AMD EPYC, Intel Xeon).", "rev-vdW-DF2 test for spin in VASP (56 atoms): 4,342 s on 16 vCPUs (AMD EPYC).", "rev-vdW-DF2 test for spin, force constants of a guest, and single point without it in VASP, 5 runs (57 atoms): 11,415 to 21,926 s each on 16 vCPUs (AMD EPYC, Intel Xeon).", "rev-vdW-DF2 search for a saddle in VASP, with the learned potential PET-MAD choosing the steps, 4 runs (57 atoms): 2,513 to 5,344 s each on 16 vCPUs (AMD EPYC, Intel Xeon).", "rev-vdW-DF2 relaxations from a saddle's two sides in VASP, with the learned potential PET-MAD choosing the steps, 2 runs (57 atoms): 4,544 to 4,857 s each on 16 vCPUs (AMD EPYC).", "rev-vdW-DF2 relaxation of a molecule, and its single points in four functionals, in VASP, 2 runs (2 to 4 atoms): 132 to 197 s each on 16 vCPUs (AMD EPYC, Intel Xeon)."]}